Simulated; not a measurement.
{"formula": "Sr2FeAs2O6", "space_group": "C2/m", "property": "orbital make-up of the electronic states", "method": {"name": "r²SCAN+U (U = 2.5 eV on Fe), with Löwdin's projections of the states", "program": "our DFT code", "known_error": "In our tests on eleven compounds of Cr to Ni, VASP's U, which acts on other orbitals than our DFT code's, gave the d states 1 to 9 points more of the valence edge, in one made the lowest empty state another band's, and moved the d states' centre up by up to 0.4 eV and the anion's p down by up to 0.6 in the five where those were compared, while another choice of orbitals often changes a share by 10 to 60% of itself."}, "notes": ["Our DFT code projects the states on free atoms' orbitals, made orthogonal by Löwdin's method, and our own script averages over energy, so counts and shares are approximate.", "A shell's centre is the mean energy of the middle 80% of its filled states, over all its element's atoms, and its marks are the means around their 10% and 90% points. Its count includes its share of the bonds, so a formally empty shell has one too.", "What a shell has below the lowest energy that is counted, as in the 2s bands of N, O and F, is left out, so its count can be short.", "Energies are from the valence-band top, and states are counted down to −12 eV, or −17 for As 4s. A shell may have gaps between its marks, so its centre is a mean and needn't be a level. Weight in a distant band can pull a mark far out, and the centre too.", "The U lowers the filled states of the shell that it acts on and raises the empty ones, so these figures depend on its size.", "The shares of the highest filled and the lowest empty state are means over any states that are degenerate with them. Those within 0.3 eV can differ, since a flatter band nearby can outweigh that state.", "The rest of the states lies in shells that aren't named, such as most elements' outer s, or in no orbital, as between the atoms. Most metals' empty p shells aren't projected on, so their neighbours' counts and shares take in part of that weight.", "The empty d shell of Sr is projected on for the shares, and not for the counts.", "The d shell of Sr is wide enough to take in part of the neighbours' states, so its weight in the filled states can be too high.", "The remaining notes are on the crystal's structure and ground state.", "In our tests on oxides, the gap in r²SCAN with a U missed measured ones by 0.5 eV on average, and was about as often too wide as too narrow.", "r²SCAN+U can choose the wrong magnetic order, or give one to a crystal that really has none."], "caution": "The crystal's structure or ground state is in some doubt; see the notes after the results.", "structure": {"cell": {"a": 8.45, "b": 5.856, "c": 6.767, "beta": 110.25}, "sites": [["Sr", "4i", 0.207, 0, 0.6463], ["Fe", "2a", 0, 0, 0], ["As", "4i", 0.396, 0, 0.2651], ["O", "4i", 0.2458, 0, 0.0159], ["O", "8j", 0.0302, 0.2603, 0.271]], "relaxed_in": "r²SCAN+U (U = 2.5 eV on Fe)", "starting_structure": "a calculated one from the Alexandria database"}, "values": {"filled_shells": {"Fe 3d": {"electrons_per_atom": 6.2, "centre_eV": -3.16, "lower_mark_eV": -5.6, "upper_mark_eV": -0.2}, "As 4s": {"electrons_per_atom": 1.2, "centre_eV": -7.94, "lower_mark_eV": -10.1, "upper_mark_eV": -1.0}, "As 4p": {"electrons_per_atom": 1.8, "centre_eV": -4.58, "lower_mark_eV": -6.2, "upper_mark_eV": -1.0}, "O 2p": {"electrons_per_atom": 5.1, "centre_eV": -3.59, "lower_mark_eV": -6.5, "upper_mark_eV": -1.6}}, "shares_within_0.3_eV_of_the_valence_band_top_percent": {"Fe 3d": 93, "O 2p": 5, "As 4p": 1, "the rest": 1}, "shares_within_0.3_eV_of_the_conduction_band_bottom_percent": {"Fe 3d": 29, "Sr 4d": 22, "As 4p": 20, "O 2p": 9, "As 4s": 1, "the rest": 19}, "shares_of_the_highest_filled_state_percent": {"Fe 3d": 92, "O 2p": 6}, "shares_of_the_lowest_empty_state_percent": {"Fe 3d": 26, "Sr 4d": 26, "As 4p": 19, "O 2p": 7, "As 4s": 1, "the rest": 21}, "other_spins_edge_below_the_valence_band_top_eV": 0.38, "other_spins_edge_above_the_conduction_band_bottom_eV": 0.39, "top_and_bottom_have_opposite_spins": false}, "ground_state": {"method": "r²SCAN+U", "program": "our DFT code", "energy_above_hull_meV_per_atom": 157, "magnetic_order": "ferromagnetic", "kind_of_order_is_decided_in_this_method": false}, "notes_on_the_results": {"notes": ["The remaining notes are on the crystal's structure and ground state.", "The magnetic order is undecided, since the lowest states are too close to rank with confidence.", "The gap depends on the order: in r²SCAN+U and on the same k-points, another state, with opposed spins and no net moment, has a gap that is 0.14 eV wider.", "The electrons with a U may settle in several states, and this is the lowest that a search found in this cell."]}, "run_times": {"this_property": ["Our DFT code, r²SCAN+U single point with density of states, 2 runs (11 atoms, 144 k-points, 1,296-point k-mesh for the density of states, spin-polarised): 53 s each on 16 vCPUs (AMD EPYC).", "Of these, the runs added for the analysis of the shells (methods run: r²SCAN+U) used 14 vCPU-minutes.", "Of these, the runs added for the analysis of the band edges (methods run: r²SCAN+U) used 14 vCPU-minutes.", "A calculation may also rest on runs that weren't added for it."]}}